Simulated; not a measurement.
{"formula": "CeCrS3", "space_group": "Pnma", "property": "dielectric response", "method": {"name": "r²SCAN+U (U = 1 eV on Ce and 1 eV on Cr) finite displacements for the vibrations and the Born charges, by forces and Berry phases, and PBEsol+U (U = 4 eV on Ce and 2.8 eV on Cr) perturbation theory for the electronic permittivity, at 0 K, in its magnetic order and averaged over that order's domains", "program": "dft", "known_error": "In our tests on magnetic insulators, nearly all with a U, PBEsol's electronic permittivity on its own structures was typically 17% above the measured one (17 crystals, whose mean errors ran from 5 to 40%), and in CrN, where it stood in as it does here, both permittivities were about 35% above those of one measured film."}, "notes": ["The indices and the reflectance, at normal incidence, hold well below the gap and above the vibrations, and the polarisability is by Clausius and Mossotti's relation. A single permittivity is a mean over directions, and the single index and the reflectance follow from the mean electronic permittivity. The principal indices are listed lowest first, and the birefringence is their spread.", "Tensors have x along a and y in the plane of a and b, and a Born tensor is that of the atom at its site's listed position, with a row for each direction of the field. An element's sites are numbered in the structure's order.", "The listed frequencies are harmonic, at Γ and transverse, with each degenerate set given once. Stability away from Γ wasn't calculated.", "The remaining notes are on the crystal's structure and ground state.", "The measured crystal that matches it was made under high pressure, and may be only metastable at normal pressure.", "r²SCAN leaves the 4f electron of trivalent Ce at the Fermi level, which can make an insulator a metal. A partly filled 4f shell has several states in r²SCAN, and a calculation can end in one that is up to 0.1 eV per atom above the lowest.", "Beside the open 4f shell of trivalent Ce, Eu or Yb, the gap in r²SCAN usually opens at the 4f levels, and was 4 to 8 times too narrow in our tests on five oxides.", "r²SCAN can choose the wrong magnetic order, or give one to a crystal that really has none."], "caution": "Some of these results are doubtful; see the notes after them.", "values": {"static_permittivity": 22.6, "electronic_permittivity": 11.9, "ionic_permittivity": 10.7, "refractive_index": 3.45, "principal_refractive_indices": [3.264, 3.397, 3.676], "birefringence": 0.412, "reflectance_below_the_gap": 0.303, "electronic_polarisability_Å3_per_formula_unit": 18.3, "static_permittivity_tensor": [[22.3, 0, 0], [0, 24.8, 0], [0, 0, 20.7]], "electronic_permittivity_tensor": [[11.5, 0, 0], [0, 13.5, 0], [0, 0, 10.7]], "born_charges_e": [{"site": "Ce", "mean": 4.64, "tensor": [[4.62, 0, -0.2], [0, 4.35, 0], [0.14, 0, 4.96]]}, {"site": "Cr", "mean": 2.43, "tensor": [[1.82, 0, 0.51], [0, 3.57, 0], [0.39, 0, 1.9]]}, {"site": "S1", "mean": -2.57, "tensor": [[-2.77, 0, 0.22], [0, -2.56, 0], [0.19, 0, -2.38]]}, {"site": "S2", "mean": -2.43, "tensor": [[-1.71, 0, -0.48], [0, -3.4, 0], [-0.37, 0, -2.17]]}, {"site": "S3", "mean": -2.07, "tensor": [[-1.95, 0, -0.42], [0, -1.95, 0], [-0.11, 0, -2.31]]}], "infrared_active_frequencies_cm-1": [82, 96, 103, 111, 131, 142, 149, 205, 206, 207, 239, 245, 266, 272, 284, 291, 296, 305, 319, 322, 351, 374], "permittivity_that_each_adds": [0.0, 0.76, 0.86, 1.31, 2.19, 0.09, 0.14, 0.51, 0.7, 0.95, 1.24, 0.15, 0.03, 0.0, 0.71, 0.03, 0.42, 0.07, 0.09, 0.01, 0.42, 0.03], "other_optical_frequencies_cm-1": [63, 68, 76, 88, 100, 102, 109, 126, 127, 135, 142, 148, 165, 186, 204, 205, 206, 222, 230, 233, 240, 251, 263, 263, 280, 281, 296, 298, 301, 311, 312, 318, 319, 329, 347], "highest_polar_longitudinal_frequency_cm-1": 377}, "structure": {"cell": {"a": 7.835, "b": 3.785, "c": 13.116}, "sites": [["Ce", "4c", 0.0868, 0.25, 0.1716], ["Cr", "4c", 0.3417, 0.25, 0.9475], ["S", "4c", 0.1963, 0.25, 0.7881], ["S", "4c", 0.3367, 0.25, 0.506], ["S", "4c", 0.4852, 0.25, 0.1073]], "relaxed_in": "r²SCAN", "starting_structure": "a measured one from the Crystallography Open Database"}, "ground_state": {"method": "r²SCAN", "program": "dft", "energy_above_hull_meV_per_atom": 0, "magnetic_order": "ferrimagnetic", "kind_of_order_is_decided_in_this_method": false}, "notes_on_the_results": {"notes": ["In r²SCAN the gap is under 0.3 eV, so the crystal was relaxed again in r²SCAN+U, with a U of 1 eV on Ce and 1 eV on Cr. These results are for that crystal, and the structure that is given is the one from which it began. The new cell is 0.6% larger, and its gap on the k-mesh is 0.71 eV.", "Perturbation theory here doesn't take r²SCAN with spin, so the electronic permittivity is PBEsol+U's, on the same structure. HSE06 gave no electronic permittivity. The response to a field didn't converge with the k-points of our usual mesh, and no finer one was run. So PBEsol stood in for HSE06, with a U of 4 eV on Ce and 2.8 eV on Cr. In our tests PBEsol+U's value was 8 to 34% above HSE06's in seven magnets, and 81% in one with a narrow gap, so it doesn't compare well with another crystal's in HSE06.", "Of the 10.7 that the ions add to the mean permittivity, 2.19 comes from the vibration at 131 cm⁻¹ (kinetic energy 44% Ce, 36% S and 20% Cr), 1.31 from that at 111 cm⁻¹ (51% Ce, 31% S and 18% Cr) and 1.24 from that at 239 cm⁻¹ (89% S). The lowest vibration that adds 0.1 or more is at 96 cm⁻¹ (80% Ce and 12% S), and adds 0.76. The polar vibrations' mean frequency, weighted by what each adds and taken over inverse squares, is 146 cm⁻¹.", "The lowest optical vibration's kinetic energy is 90% Ce, and the highest one's 53% S and 46% Cr.", "With so narrow a gap the electronic permittivity can be far off.", "The structure's symmetry forbids piezoelectricity.", "For comparison, the crystal was relaxed again and calculated wholly in PBEsol, with a U of 4 eV on Ce and 2.8 eV on Cr. Against the new cell's, its volume there is 3.4% smaller. Its gap on the k-mesh is then 0.35 eV. That gives a mean electronic permittivity of 12.25 and a static one of 20.4, with the lowest vibration at 69 cm⁻¹. That relaxation, and any run in PBEsol with phonons or Berry phases, count in this record's times, but not in its values.", "The remaining notes are on the crystal's structure and ground state.", "The magnetic order is undecided, since the lowest states are too close to rank with confidence.", "Relaxing the crystal in its magnetic order failed or led to another order, so its structure is not its own minimum.", "A distortion to a lower symmetry shifts atoms by up to 0.02 Å, which is averaged out in the structure that is given."]}, "run_times": {"this_property": ["r²SCAN+U single point, 4 runs (spin-polarised): from 3.0 min (20 atoms, 112 k-points) to 42 min (40 atoms, 96 k-points) on 16 vCPUs, summing to 56 min.", "r²SCAN+U search for the lowest filling of the orbitals (40 atoms, 4 k-points, spin-polarised, light settings): 22 min on 4 vCPUs (Intel Xeon).", "r²SCAN+U relaxation, 2 runs (40 atoms, spin-polarised): 28 min (60 k-points, 2 steps) and 31 min (30 k-points, 10 steps) on 16 vCPUs (AMD EPYC).", "r²SCAN+U single point with band energies, 2 runs (20 atoms, 112 k-points, spin-polarised): 3.0 min (bands at 7 k-points) and 12 min (bands at 166 k-points) on 16 vCPUs.", "r²SCAN+U finite-difference Γ-point phonons with their ground state (20 atoms, 112 k-points, spin-polarised): 3.6 h on 16 vCPUs (AMD EPYC).", "r²SCAN+U single point with Berry-phase polarisation, 61 runs (20 atoms, 150 k-points, spin-polarised): 4.8 to 25 min each on 16 vCPUs, summing to 12 h.", "HSE06 single point (20 atoms, 24 k-points, spin-polarised): 65 min on 16 vCPUs (AMD EPYC).", "HSE06 DFPT permittivity and Born charges with their ground state, with its SCF unconverged (20 atoms, 24 k-points, spin-polarised): 2.0 min on 32 vCPUs (Intel Xeon).", "HSE06 DFPT permittivity and Born charges with their ground state (20 atoms, 24 k-points, spin-polarised): 3.0 h on 32 vCPUs (AMD EPYC).", "PBEsol+U single point, 10 runs (spin-polarised): from 68 s to 17 min (both of those: 40 atoms, 12 k-points) on 16 vCPUs, summing to 63 min.", "PBEsol+U search for the lowest filling of the orbitals (40 atoms, 4 k-points, spin-polarised, light settings): 5.8 min on 16 vCPUs (Intel Xeon).", "PBEsol+U single point with band energies, 4 runs (20 atoms, 112 k-points, spin-polarised): from 98 s (bands at 7 k-points) to 7.9 min (bands at 166 k-points) on 16 vCPUs, summing to 14 min.", "PBEsol+U DFPT permittivity and Born charges with their ground state (20 atoms, 112 k-points, spin-polarised): 64 min on 32 vCPUs (Intel Xeon).", "PBEsol+U relaxation, 2 runs (40 atoms, spin-polarised): 35 min (60 k-points, 2 steps) and 88 min (30 k-points, 11 steps) on 16 vCPUs (Intel Xeon).", "PBEsol+U DFPT Γ-point phonons, permittivity and Born charges with their ground state (20 atoms, 112 k-points, spin-polarised): 3.7 h on 32 vCPUs (Intel Xeon).", "Together these used 606 vCPU-hours."]}}